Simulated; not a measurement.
{"formula": "Rb3Er(PO4)2", "space_group": "P-3m1", "property": "Seebeck coefficient against doping and temperature", "of": {"carriers": "holes"}, "method": {"name": "Boltzmann equation at a constant relaxation time, on HSE06's bands without spin–orbit coupling, as our own script fitted them to its levels and r²SCAN's", "program": "Our DFT code and BoltzTraP2 26.3.1", "known_error": "In our only tests with gaps over 1 eV in r²SCAN, on three oxides and TiCoSb, whose gaps reach 2.2 eV, it fell short of all 14 measured coefficients, typically by a third. Those tests were with spin–orbit coupling."}, "notes": ["BoltzTraP2 interpolated the bands from 54 k-points that symmetry leaves distinct, and misses further points near the edges by about 3 meV.", "Each mass is that of one parabolic band with as many holes and the same conductivity or Seebeck coefficient.", "The values without an axis are for grains of all orientations side by side.", "While one sign of carrier conducts, the coefficient depends on how the relaxation time changes with energy, and not on its length. The second set of values has scattering in proportion to the density of states, which in doped crystals missed measurements by more, nearly always falling short, and sometimes had the wrong sign.", "Doping only moves the Fermi level in the static crystal's bands, which is crude at 10²¹ per cm³. Phonon drag and polarons are left out, and whether the crystal can be so doped or so heated isn't calculated.", "The remaining notes are on the crystal's structure and ground state.", "Er is calculated as trivalent, with its 4f electrons held in the core, so their moment and levels are left out. Its PAW file is pslibrary's, regenerated with an added f projector that was set by agreement with VASP.", "The gap in r²SCAN is usually too narrow, but the 4f levels that are left out, above all Pr's and Tb's, can really lie inside a wide gap, and make the real one narrower still."], "caution": "Some of these results are doubtful; see the notes after them.", "values": {"net_doping_per_cm3": [1e+18, 1e+19, 1e+20, 1e+21], "seebeck_coefficient_microvolt_per_K": {"300 K": [793, 595, 396, 200], "600 K": [839, 640, 442, 242], "900 K": [862, 663, 465, 265]}, "seebeck_coefficient_with_scattering_by_density_of_states_microvolt_per_K": {"300 K": [753, 555, 358, 174], "600 K": [832, 633, 435, 240], "900 K": [865, 667, 469, 271]}, "seebeck_coefficient_by_axis_microvolt_per_K": {"a": {"300 K": [792, 594, 396, 199], "600 K": [840, 642, 444, 244], "900 K": [864, 666, 467, 268]}, "c": {"300 K": [794, 596, 398, 200], "600 K": [837, 639, 440, 240], "900 K": [859, 661, 462, 262]}}, "conductivity_over_relaxation_time_1e18_per_ohm_m_s": {"300 K": [0.0054, 0.054, 0.54, 5.2], "600 K": [0.0041, 0.041, 0.41, 3.9], "900 K": [0.0033, 0.033, 0.33, 3.1]}, "conductivity_over_relaxation_time_by_axis_1e18_per_ohm_m_s": {"a": {"300 K": [0.0042, 0.042, 0.42, 4.0], "600 K": [0.0032, 0.032, 0.32, 3.1], "900 K": [0.0026, 0.026, 0.26, 2.5]}, "c": {"300 K": [0.0077, 0.077, 0.77, 7.5], "600 K": [0.0059, 0.059, 0.58, 5.6], "900 K": [0.0046, 0.046, 0.46, 4.4]}}, "fermi_level_below_the_valence_band_top_eV": {"300 K": [-0.18, -0.12, -0.06, 0.01], "600 K": [-0.41, -0.29, -0.17, -0.04], "900 K": [-0.65, -0.47, -0.29, -0.11]}, "conductivity_mass_in_electron_masses": {"300 K": [5.2, 5.2, 5.2, 5.5], "600 K": [6.9, 6.9, 6.9, 7.2], "900 K": [8.6, 8.6, 8.6, 8.9]}, "seebeck_mass_in_electron_masses": {"300 K": [10, 10, 10, 9.6], "600 K": [7.3, 7.3, 7.2, 6.9], "900 K": [5.8, 5.8, 5.7, 5.5]}, "highest_power_factor_over_relaxation_time_1e10_W_per_m_K2_s": {"300 K": 21, "600 K": 23, "900 K": 22}, "doping_at_that_power_factor_per_cm3": {"300 K": 1e+21, "600 K": 1e+21, "900 K": 1e+21}, "seebeck_coefficient_at_that_power_factor_microvolt_per_K": {"300 K": 200, "600 K": 242, "900 K": 265}, "gap_of_these_bands_eV": 6.55}, "structure": {"cell": {"a": 5.669, "c": 8.073}, "sites": [["Rb", "1a", 0, 0, 0], ["Rb", "2d", "1/3", "2/3", 0.2485], ["Er", "1b", 0, 0, 0.5], ["P", "2d", "1/3", "2/3", 0.7241], ["O", "2d", "1/3", "2/3", 0.9116], ["O", "6i", 0.1848, 0.8152, 0.6577]], "relaxed_in": "r²SCAN", "starting_structure": "a calculated one from the Open Quantum Materials Database"}, "ground_state": {"method": "r²SCAN", "program": "our DFT code", "energy_above_hull_meV_per_atom": 0, "magnetic_order_without_4f_moments": "none"}, "notes_on_the_results": {"notes": ["The holes are so heavy that they may hop rather than move in bands, which the calculation assumes.", "The bands are r²SCAN's, corrected by a fit to HSE06's own levels at 55 k-points. Near the edges the fit misses a point that is left out of it by about 1 meV, on average.", "The bands have a gap of 6.55 eV, against a gap of 5.58 eV in r²SCAN. The 4f electrons of Er are held in the core. That leaves out their moments, which would scatter the carriers, and their levels, which may lie in the gap and trap them.", "Within 0.3 eV of their top, the valence bands have maxima at A (one valley, shared by 2 bands) and at Γ (one valley, shared by 2 bands, 0.24 eV lower). Valleys with a barrier of under 15 meV between them count as one.", "These bands leave out spin–orbit coupling, which our DFT code can't give with the PAW files that we made to hold 4f in the core. It would change the coefficient wherever it splits or moves a band's edge, and may well split the holes', which several bands share. In VASP's r²SCAN, the bands have a gap of 5.56 eV with it, and a gap of 5.57 eV without.", "The highest power factor is sought among the dopings of 10¹⁷ to 10²¹ per cm³ that give the coefficient the carriers' own sign, and leave the Fermi level within 0.5 eV of the gap. At 300, 600 and 900 K it is still rising at one of those limits."]}, "run_times": {"this_property": ["Our DFT code, r²SCAN single point with band energies, 4 runs (14 atoms, 48 k-points): from 8 s (bands at 7 k-points) to 29 s (bands at 56 k-points) on 4 vCPUs (Intel Xeon), summing to 62 s.", "Gaussian-process model of a hybrid's correction to the bands, 3 runs: 1 to 2 s each on 4 vCPUs (AMD EPYC), summing to 5 s.", "Our DFT code, HSE06 single point with band energies, 2 runs (14 atoms, 36 k-points, light settings): 2.2 min (bands at 28 k-points) and 4.4 min (bands at 20 k-points) on 16 vCPUs.", "BoltzTraP2, band interpolation and Boltzmann transport (14 atoms, 8 bands, 54 irreducible k-points): 4 s on 4 vCPUs (AMD EPYC).", "BoltzTraP2, band interpolation and search for valleys (14 atoms, 8 bands, 54 irreducible k-points): 2 s on 4 vCPUs (AMD EPYC).", "Together these used 1.8 vCPU-hours."]}}